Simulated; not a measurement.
{"formula": "RbGeAs", "space_group": "R3m", "property": "refractive index and optical absorption", "method": {"name": "r²SCAN+rVV10 by independent particles, moved to HSE06's gap, without excitons, local fields, phonons or spin–orbit coupling", "program": "dft", "known_error": "In our tests on 54 crystals with direct gaps over 1.2 eV, it missed the refractive index measured below the gap by 3% on average, while Abbe numbers were about a quarter too high, and absorption near the edge was often only half the measured."}, "notes": ["Coordinates of k are in the reciprocal axes of the conventional cell."], "caution": "The crystal's structure or ground state is in some doubt; see the notes after the results.", "values": {"refractive_index_at_long_wavelengths": 3.11, "electronic_permittivity": 9.69, "refractive_index_at_589_nm": 3.64, "refractive_index_at_589_nm_by_polarisation": {"across c": 4.01, "along c": 2.77}, "birefringence_at_long_wavelengths": 0.292, "birefringence_at_589_nm": 1.242, "abbe_number": null, "onset_of_direct_absorption_at_1_per_μm_eV": 0.76, "onset_above_band_gap_eV": 0.07, "onset_of_direct_absorption_at_10_per_μm_eV": 1.94, "direct_absorption_at_589_nm_per_μm": 13, "efficiency_of_an_ideal_solar_cell_0.5_μm_thick_by_direct_absorption_percent": 19.6}, "structure": {"cell": {"a": 3.906, "c": 19.409}, "sites": [["Rb", "3a", 0, 0, 0], ["Ge", "3a", 0, 0, 0.4737], ["As", "3a", 0, 0, 0.2014]], "relaxed_in": "r²SCAN+rVV10", "starting_structure": "a calculated one from the Alexandria database"}, "ground_state": {"method": "r²SCAN+rVV10", "program": "dft", "energy_above_hull_meV_per_atom": 58, "magnetic_order": "none"}, "notes_on_the_results": {"notes": ["Every transition is moved up by 0.19 eV, which makes the least direct gap 0.72 eV, as in HSE06. The band gap in HSE06 is 0.69 eV, and without phonons nothing is absorbed between the two.", "The transition across r²SCAN+rVV10's least direct gap, at the zone-boundary point k = (0, 0, 1.5), is allowed: its Kane energy 2|p|²/m is 1.76 eV, as a mean over polarisations (0.00 across c and 5.3 along c).", "Some polarisation reaches 1 per μm at 0.72 eV, and at 1.69 eV all of them do, a spread of 0.97 eV. By axis, it is first reached at 1.69 eV across c and 0.72 eV along c.", "Up to 8 eV, the mean ε₂, smoothed by 0.1 eV, has peaks of 19 at 3.8 eV and 11 at 5.0 eV.", "Light of 589 nm lies above the direct gap, so the index there is the real part of a complex one, which we haven't tested and which can change fast with the wavelength. The mean index doesn't rise from 656 nm to 486, where it is 3.76 and 3.58, so it has no Abbe number.", "Sunlight (AM1.5G) offers 60.9 mA/cm² above the band gap of 0.69 eV, of which a film 500 nm thick on a mirror, with no reflection at its front, absorbs 52.3. With only the radiative loss of a perfect absorber with that gap, a film's efficiency would be 19.6%.", "The onsets share the error of HSE06's gap. In our tests on 27 semiconductors to which it gave under 1 eV, HSE06 missed the measured gap by 0.2 eV on average.", "The remaining notes are on the crystal's structure and ground state.", "In r²SCAN+rVV10, a gap as narrow as this crystal's is often half the real one, or less."]}, "run_times": {"this_property": ["HSE06 single point with band energies (3 atoms, 196 k-points, bands at 3 k-points): 17 s on 16 vCPUs (Intel Xeon).", "r²SCAN+rVV10 single point with independent-particle optics (3 atoms, 392 k-points, 35 bands, k·p interpolation between the k-points): 19 s on 4 vCPUs (Intel Xeon).", "r²SCAN+rVV10 single point with independent-particle optics (3 atoms, 392 k-points, 1 k-point for the optics, 6 empty bands): 13 s on 4 vCPUs (Intel Xeon).", "Together these used 6.7 vCPU-minutes."]}}